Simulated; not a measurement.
{"formula": "NiCu3", "space_group": "Pmmm", "property": "phonon-limited electrical resistivity", "method": {"name": "Harmonic phonons and their coupling to the electrons by linear response in r²SCAN, without spin–orbit coupling, and then the Boltzmann equation, whose result our own script scales to the converged plasma energy", "program": "dft", "known_error": "In our tests it gave 0.35 to 1.6 times the measured resistivities of 37 compounds, and typically 0.85 times."}, "notes": ["Its metals are perfectly ordered here, and a real alloy of them may not be. The resistivity is the ordered model's. Scattering by disorder is left out, and can far outweigh the phonons', so the disordered alloy's may be many times higher.", "The mesh of phonons stands for a supercell 12 Å wide. The electrons' smearing of 0.4 eV, with which the phonons were calculated, can hide a weak charge-density wave. For the sums over the Fermi surface, the phonons and their coupling were interpolated onto a much denser mesh.", "The resistivity that is given without an axis is the inverse of the conductivity's mean over directions, the mean free path is a mean too, and the plasma energy a root mean square.", "In our tests on 20 superconductors, λ in r²SCAN was typically 1.5 times the value inferred from experiment."], "caution": "Some of these results are doubtful; see the notes after them.", "structure": {"cell": {"a": 2.513, "b": 3.518, "c": 5.034}, "sites": [["Ni", "1a", 0, 0, 0], ["Cu", "1c", 0, 0, 0.5], ["Cu", "2t", 0.5, 0.5, 0.2463]], "relaxed_in": "r²SCAN", "starting_structure": "a calculated one from the Alexandria database"}, "values": {"resistivity_300K_microohm_cm": 2.9, "resistivity_by_axis_300K_microohm_cm": {"a": 3.1, "b": 2.5, "c": 3.2}, "resistivity_rise_300K_percent_per_K": 0.37, "resistivity_77K_microohm_cm": 0.36, "resistivity_of_8nm_wire_along_best_of_three_axes_300K_microohm_cm": 12, "current_weighted_mean_free_path_300K_nm": 31, "drude_lifetime_300K_fs": 46, "electronic_thermal_conductivity_by_wiedemann_franz_300K_W_per_m_K": 250, "plasma_energy_eV": 6.1, "plasma_energy_by_axis_eV": {"a": 6.1, "b": 6.2, "c": 5.9}, "root_mean_square_fermi_speed_1e6_m_per_s": 0.59, "states_of_both_spins_at_fermi_level_per_eV_per_atom": 0.45, "electron_phonon_coupling_lambda": 0.1, "transport_electron_phonon_coupling": 0.1, "phonon_energy_below_which_half_of_the_transport_coupling_lies_meV": 22, "phonon_energy_below_which_half_of_the_resistivity_at_77K_lies_meV": 19}, "measured": ["Measured on Cu0.75Ni0.25 (alloy, Fm-3m): resistivity 30.6 μΩ cm (polycrystal, 293 K, annealed, nominal composition)."], "ground_state": {"method": "r²SCAN", "program": "dft", "energy_above_hull_meV_per_atom": 29, "magnetic_order": "none"}, "notes_on_the_results": {"notes": ["The density of states is averaged over much less than 0.1 eV, and a mean over that range differs from it.", "In μΩ cm, the resistivity is 1207 times the transport coupling, λ_tr, over the square of the plasma energy in eV, times 0.94 for how fully 300 K excites the phonons, and times 0.95 for the rest: the current favours the states that scatter least, and the bands change within kT of the Fermi level. The rise with temperature and the value at 77 K are by Ziman's formula, which at 77 K lay 10 to 80% above the full Boltzmann equation in our tests.", "The wire is a square one along a, the best of three directions at right angles, whose walls scatter every electron diffusely. Wires in other directions may differ: in our two tests on cubic metals, they gave up to 7% more in NiAl, and about twice as much in ReO₃.", "The mean free path isn't scaled to the converged plasma energy, and its convergence with the mesh for the Fermi surface wasn't checked. With an eighth of the points on the mesh for the Fermi surface, the resistivity comes out 5% higher, and changes by up to 8% along single directions, and the wire's differs by 7%. That is usually mostly the coarser mesh's own error, and no error bar. The full mesh's density of states is within 3% of the converged one. The phonons' own mesh wasn't refined."]}, "run_times": {"this_property": ["r²SCAN single point (4 atoms, 210 k-points): 7 s on 4 vCPUs (AMD EPYC).", "r²SCAN relaxation (4 atoms, 864 k-points, 6 steps): 18 s on 4 vCPUs (AMD EPYC).", "r²SCAN relaxation (4 atoms, 4,760 k-points, 5 steps): 20 s on 16 vCPUs (AMD EPYC).", "r²SCAN DFPT electron–phonon coupling with its ground state, Boltzmann resistivity and Eliashberg equations (4 atoms, 864 k-points, 32-point q-mesh, 10,976-point fine k- and q-mesh): 30 min on 60 vCPUs (AMD EPYC).", "Together these used 30 vCPU-hours."]}}